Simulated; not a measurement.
{"formula": "CsH2ICl8", "space_group": "P-1", "property": "effective masses", "method": {"name": "r²SCAN+rVV10 without spin–orbit coupling or phonons, as the bare bands' conductivity masses, averaged over each edge's carriers at 300 K", "program": "The DFT code and BoltzTraP2 26.3.1", "known_error": "We have no test on bands as narrow as its holes', whose masses depend strongly on the functional, and whose real carriers often hop as small polarons, while in our tests the electrons' masses of 12 semiconductors were 8% off HSE06's."}, "notes": ["A carrier's mass is the harmonic mean over directions.", "The distance to the next band is the least at one k-point, among the states within 0.1 eV of the edge.", "Spin–orbit coupling on its heavy atoms can change the masses markedly.", "Coordinates of k are in the reciprocal axes of the conventional cell.", "The remaining notes are on the crystal's structure and ground state.", "The gap of a halide in r²SCAN+rVV10 is typically 25 to 35% too narrow, by our tests.", "With spin–orbit coupling a gap in r²SCAN+rVV10 is usually too narrow, so it needn't be nearer the real one than the gap without."], "caution": "Some of these results are doubtful; see the notes after them.", "structure": {"cell": {"a": 6.399, "b": 6.32, "c": 8.951, "alpha": 91.04, "beta": 61, "gamma": 81.38}, "sites": [["Cs", "1a", 0, 0, 0], ["H", "2i", 0.546, 0.6066, 0.2716], ["I", "1b", 0, 0, 0.5], ["Cl", "2i", 0.0085, 0.3133, 0.6668], ["Cl", "2i", 0.3158, 0.1134, 0.2289], ["Cl", "2i", 0.3221, 0.7775, 0.5438], ["Cl", "2i", 0.3273, 0.4507, 0.8928]], "relaxed_in": "r²SCAN+rVV10", "starting_structure": "a calculated one from the Alexandria database"}, "values": {"electron_mass_mₑ": 1.7, "electron_masses_by_direction_mₑ": {"at 5° from [1−10]": 0.72, "at 6° from [110]": 3.7, "at 4° from the normal to the ab plane": 16}, "electron_density_of_states_mass_mₑ": 2.6, "effective_density_of_conduction_states_at_300_K_per_cm3": 1e+20, "conduction_bottom_at": "zone-boundary point k = (0, 0.5, −0.5)", "distance_to_the_next_conduction_band_eV": 0.21, "hole_mass_mₑ": 5.2, "hole_masses_by_direction_mₑ": {"at 11° from the normal to the ab plane": 3.3, "at 9° from a": 5.2, "at 10° from the normal to the ac plane": 13}, "hole_density_of_states_mass_mₑ": 7.7, "effective_density_of_valence_states_at_300_K_per_cm3": 5.3e+20, "valence_top_at": "near k = (0.09, −0.18, 0.56)", "distance_to_the_next_valence_band_eV": 0.22}, "ground_state": {"method": "r²SCAN+rVV10", "program": "dft", "energy_above_hull_meV_per_atom": 8, "magnetic_order": "none"}, "notes_on_the_results": {"notes": ["HSE06 puts the valence top at zone-boundary point k = (0, 0.5, −0.5), so the holes' masses may differ from these.", "The remaining notes are on the crystal's structure and ground state.", "The crystal's relaxation moved far from the starting structure.", "The crystal's strongest bonds, judged by their lengths, formed layers before its relaxation, and now form a three-dimensional network."]}, "run_times": {"this_property": ["r²SCAN+rVV10 single point with band energies, 5 runs (12 atoms, 40 k-points): from 12 s (bands at 99 k-points) to 31 s (bands at 264 k-points) on 16 vCPUs (Intel Xeon), summing to 99 s.", "r²SCAN+rVV10 single point with band energies (12 atoms, 40 k-points, bands at 1 k-point): 10 s on 4 vCPUs (Intel Xeon).", "BoltzTraP2, band interpolation and Boltzmann transport (12 atoms, 5 bands, 606 irreducible k-points): 6 s on 4 vCPUs (AMD EPYC).", "Together these used 27 vCPU-minutes."]}}